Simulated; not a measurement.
{"formula": "Sr6P2NBr3", "space_group": "C2/m", "property": "spin–orbit splittings at the band edges", "method": {"name": "r²SCAN with spin–orbit coupling", "program": "dft", "known_error": "In our tests on 11 semiconductors with no atom heavier than tellurium, r²SCAN's split-off energies were typically 5% under the measured ones (in Carrier and Wei, arXiv:cond-mat/0403409), while its gaps are usually too narrow, and its spin splittings have had only one test against measurement (Sakano et al., arXiv:1205.3005)."}, "notes": ["The bands, and so the gap, were made self-consistent with spin–orbit coupling, with no atom moved.", "The crystal has an inversion, which with time reversal keeps every level twofold, so no band's spins are split.", "Coordinates of k are in the reciprocal axes of the conventional cell.", "The remaining notes are on the crystal's structure and ground state.", "The gap in r²SCAN+rVV10 is typically 20 to 30% too narrow, by our tests."], "values": {"r²SCAN_gap_without_the_coupling_eV": 1.9, "r²SCAN_gap_with_the_coupling_eV": 1.9, "valence_top_at": "near k = (0.67, 0, −0.42)", "conduction_bottom_at": "zone-boundary point k = (0.5, 0.5, −0.5)", "valence_spin_splitting_meV": 0, "valence_spin_splitting_coefficient_α_eV_Å": 0, "conduction_spin_splitting_meV": 0, "conduction_spin_splitting_coefficient_α_eV_Å": 0}, "structure": {"cell": {"a": 7.399, "b": 12.815, "c": 7.732, "beta": 108.62}, "sites": [["Sr", "4i", 0.2379, 0, 0.8019], ["Sr", "8j", 0.2188, 0.1523, 0.1995], ["P", "4g", 0, 0.3331, 0], ["N", "2a", 0, 0, 0], ["Br", "2d", 0, 0.5, 0.5], ["Br", "4h", 0, 0.1672, 0.5]], "relaxed_in": "r²SCAN+rVV10", "starting_structure": "a calculated one from the Alexandria database"}, "ground_state": {"method": "r²SCAN+rVV10", "program": "dft", "energy_above_hull_meV_per_atom": 27, "magnetic_order": "none"}, "notes_on_the_results": {"notes": ["Without the coupling, neither edge is a threefold level that lies clear of the other bands, so no split-off energy is given."]}, "run_times": {"this_property": ["r²SCAN single point, 2 runs (12 atoms): 8 s (3×3×3 k-mesh) and 29 s (5×5×5 k-mesh) on 4 vCPUs (Intel Xeon).", "r²SCAN single point with band energies (12 atoms, 3×3×3 k-mesh, bands at 78 k-points): 11 s on 16 vCPUs (Intel Xeon).", "r²SCAN single point with band energies, 3 runs (12 atoms, 3×3×3 k-mesh): from 17 s (bands at 17 k-points) to 25 s (bands at 34 k-points) on 4 vCPUs (Intel Xeon), summing to 63 s.", "r²SCAN+SOC single point with band energies (12 atoms, 3×3×3 k-mesh, with a search for the band edges over many further k-points): 20 s on 16 vCPUs (Intel Xeon).", "Together these used 15 vCPU-minutes."]}}